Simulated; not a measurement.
{"formula": "SrAg12", "space_group": "I4/mmm", "property": "orbital make-up of the electronic states", "method": {"name": "r²SCAN, with Löwdin's projections of the states", "program": "our DFT code", "known_error": "In our tests on 61 crystals, our DFT code and VASP agreed within 0.05 eV on a centre and 1 point on a share nine times in ten, but another choice of orbitals often changes a share by 10 to 60% of itself, and typically moves a centre by 0.1 eV, or by 0.3 for an early metal's d and 0.7 for a metal's p."}, "notes": ["Our DFT code projects the states on free atoms' orbitals, made orthogonal by Löwdin's method, and our own script averages over energy, so counts and shares are approximate.", "A shell's centre is the mean energy of the middle 80% of its filled states, over all its element's atoms, and its marks are the means around their 10% and 90% points. Its count includes its share of the bonds, so a formally empty shell has one too.", "Energies are from the Fermi level, and states are counted down to −12 eV. A shell may have gaps between its marks, so its centre is a mean and needn't be a level. Weight in a distant band can pull a mark far out, and the centre too.", "Densities of states are of both spins, and are converged to about 5%, except beside narrow peaks and in dips. Those at the Fermi level are averaged over about 0.1 eV, so beside a steep edge they take in its tail.", "The empty d shell of Sr is projected on for the shares, and not for the counts.", "The d shell of Sr is wide enough to take in part of the neighbours' states, so its weight at the Fermi level can be too high."], "caution": "Some of these results are doubtful; see the notes after them.", "values": {"filled_shells": {"Ag 4d": {"electrons_per_atom": 9.9, "centre_eV": -4.77, "lower_mark_eV": -6.1, "upper_mark_eV": -3.5}}, "states_at_the_fermi_level_per_eV_per_atom": 0.3, "mean_states_per_eV_per_atom_in_ranges_from_the_fermi_level": {"−1.5 to 0 eV": 0.25, "−0.3 to 0 eV": 0.27, "0 to 0.3 eV": 0.29, "0 to 1.5 eV": 0.33}, "shares_at_the_fermi_level_percent": {"Sr 4d": 13, "Ag 4d": 12, "the rest": 75}, "states_at_the_fermi_level_per_eV_per_atom_of_its_element": {"Sr 4d": 0.49, "Ag 4d": 0.039}}, "structure": {"cell": {"a": 9.566, "c": 5.506}, "sites": [["Sr", "2a", 0, 0, 0], ["Ag", "8f", 0.25, 0.25, 0.25], ["Ag", "8i", 0.3539, 0, 0], ["Ag", "8j", 0.2781, 0.5, 0]], "relaxed_in": "r²SCAN", "starting_structure": "a calculated one from the Alexandria database"}, "ground_state": {"method": "r²SCAN", "program": "our DFT code", "energy_above_hull_meV_per_atom": 20, "magnetic_order": "none"}, "notes_on_the_results": {"notes": ["Within 1.5 eV of the Fermi level the density of states, per eV and atom and averaged over about 0.1 eV, is highest (0.41) at the upper end of that range. Within 1.5 eV of the Fermi level it is lowest (0.21) at the lower end of that range.", "The rest of the states lies in shells that aren't named, such as most elements' outer s, or in no orbital, as between the atoms. At the Fermi level it is so large that the named shells are a poor description. Most metals' empty p shells aren't projected on, so their neighbours' counts and shares take in part of that weight."]}, "run_times": {"this_property": ["Our DFT code, r²SCAN single point with density of states, 2 runs (13 atoms, 8×8×8 k-mesh, 14×14×14 k-mesh for the density of states): 54 to 61 s each on 16 vCPUs (AMD EPYC).", "Of these, the runs added for the analysis of the shells (methods run: r²SCAN) used 16 vCPU-minutes.", "Of these, the runs added for the analysis of the Fermi level (methods run: r²SCAN) used 14 vCPU-minutes.", "A calculation may also rest on runs that weren't added for it."]}}